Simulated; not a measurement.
{"formula": "La2SnO5", "space_group": "Pbam", "property": "refractive index and optical absorption", "method": {"name": "r²SCAN by independent particles, moved to HSE06's gap, without excitons, local fields, phonons or spin–orbit coupling", "program": "dft", "known_error": "In our tests on 54 crystals with direct gaps over 1.2 eV, it missed the refractive index measured below the gap by 3% on average, while Abbe numbers were about a quarter too high, and absorption near the edge was often only half the measured."}, "notes": ["r²SCAN misplaces the f levels of La, so the transitions from or to them are unreliable.", "The onsets share the error of HSE06's gap. In our tests on 31 oxides and halides of Zn, Cd, Ga, In, Ge, Sn or Sb, HSE06's gap was nearly always narrower than the measured one, by 0.55 eV on average.", "The remaining notes are on the crystal's structure and ground state.", "The gap in r²SCAN is typically 20 to 30% too narrow, by our tests."], "values": {"refractive_index_at_long_wavelengths": 2.1, "electronic_permittivity": 4.41, "refractive_index_at_589_nm": 2.15, "refractive_index_at_589_nm_by_polarisation": {"along a": 2.08, "along b": 2.17, "along c": 2.19}, "birefringence_at_long_wavelengths": 0.103, "birefringence_at_589_nm": 0.103, "abbe_number": 34, "onset_of_direct_absorption_at_1_per_μm_eV": 3.9, "onset_above_band_gap_eV": 0.13, "onset_of_direct_absorption_at_10_per_μm_eV": 5.41, "direct_absorption_at_589_nm_per_μm": 0, "efficiency_of_an_ideal_solar_cell_0.5_μm_thick_by_direct_absorption_percent": 0.1}, "structure": {"cell": {"a": 6.606, "b": 9.72, "c": 3.393}, "sites": [["La", "4g", 0.0582, 0.3322, 0], ["Sn", "2b", 0, 0, 0.5], ["O", "2d", 0, 0.5, 0.5], ["O", "4g", 0.1692, 0.0732, 0], ["O", "4h", 0.1455, 0.8111, 0.5]], "relaxed_in": "r²SCAN", "starting_structure": "a calculated one from the Open Quantum Materials Database"}, "ground_state": {"method": "r²SCAN", "program": "dft", "energy_above_hull_meV_per_atom": 80, "magnetic_order": "none"}, "notes_on_the_results": {"notes": ["Every transition is moved up by 0.95 eV, which makes the least direct gap 3.81 eV, as in HSE06. The band gap in HSE06 is 3.77 eV, and without phonons nothing is absorbed between the two.", "The transition across r²SCAN's least direct gap, at Γ, is allowed: its Kane energy 2|p|²/m is 1.21 eV, as a mean over polarisations (3.6 along a, 0.00 along b and 0.00 along c).", "Some polarisation reaches 1 per μm at 3.82 eV, and at 4.53 eV all of them do, a spread of 0.71 eV. By axis, it is first reached at 3.82 eV along a, 4.37 eV along b and 4.53 eV along c.", "Up to 11 eV, the mean ε₂, smoothed, has a peak of 6.8 at 9.5 eV."]}, "run_times": {"this_property": ["HSE06 single point with band energies (16 atoms, 48 k-points, bands at 1 k-point): 26 s on 16 vCPUs (AMD EPYC).", "r²SCAN single point with independent-particle optics, 2 runs (16 atoms, 72 k-points): 19 s (1 k-point for the optics, 74 empty bands) and 5.5 min (96 empty bands) on 4 vCPUs (AMD EPYC).", "Together these used 30 vCPU-minutes."]}}